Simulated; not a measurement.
{"formula": "ScMgRh2Ga2", "space_group": "P-3m1", "property": "electric field gradients and quadrupole couplings", "method": {"name": "r²SCAN", "program": "dft", "known_error": "In our tests on 74 crystals, 83 quadrupole couplings of various elements lay typically 10% from the measured ones, and within 25% four times in five, though small ones can be far off."}, "notes": ["The gradients are for atoms at rest. Vzz is the tensor's principal value of largest size. A coupling is the size of eQVzz/h, for the isotope's tabulated quadrupole moment Q (Stone, IAEA, INDC(NDS)-0833, 2021)."], "caution": "Some of these results are doubtful; see the notes after them.", "values": {"sites": {"Sc": {"Vzz_1e21_V_per_m2": -0.55, "asymmetry": 0.0, "isotope": "45Sc", "quadrupole_coupling_size_MHz": 2.92, "highest_NQR_line_MHz": 0.627}, "Mg": {"Vzz_1e21_V_per_m2": 1.36, "asymmetry": 0.0, "isotope": "25Mg", "quadrupole_coupling_size_MHz": 6.56, "highest_NQR_line_MHz": 1.97}, "Rh": {"Vzz_1e21_V_per_m2": 5.28, "asymmetry": 0.0}, "Ga": {"Vzz_1e21_V_per_m2": 7.6, "asymmetry": 0.0, "Vzz_axis": "along c (towards a neighbouring Rh)", "isotope": "69Ga", "quadrupole_coupling_size_MHz": 31.4, "highest_NQR_line_MHz": 15.7}}}, "structure": {"cell": {"a": 4.318, "c": 5.859}, "sites": [["Sc", "1a", 0, 0, 0], ["Mg", "1b", 0, 0, 0.5], ["Rh", "2d", "1/3", "2/3", 0.3124], ["Ga", "2d", "1/3", "2/3", 0.7601]], "relaxed_in": "r²SCAN", "starting_structure": "a calculated one from the Alexandria database"}, "ground_state": {"method": "r²SCAN", "program": "dft", "energy_above_hull_meV_per_atom": 61, "magnetic_order": "none"}, "notes_on_the_results": {"notes": ["By Löwdin's projections, Ga's p orbital along the axis of Vzz holds 0.75 electrons, and the two across it 0.90 each on average. These counts move charge from anions to cations, so they compare only between sites with like neighbours, and to about 0.03 electron. In our tests an imbalance of under 0.2 electron followed the gradient poorly.", "At Sc, Mg and Rh, a coarser mesh of k-points may change the gradient by up to a quarter, or by 0.04 × 10²¹ V/m² where it is small."]}, "run_times": {"this_property": ["r²SCAN single point with electric field gradients (6 atoms, 4,500 k-points): 12 s on 16 vCPUs (AMD EPYC).", "r²SCAN single point with electric field gradients (6 atoms, 2,304 k-points): 18 s on 4 vCPUs (AMD EPYC).", "r²SCAN single point (6 atoms, 972 k-points): 17 s on 4 vCPUs (AMD EPYC).", "Together these used 5.5 vCPU-minutes."]}}